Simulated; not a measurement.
{"title": "On HfF₄(100) with one added HfF₄ unit, one Hf atom takes 4 I in exchange for the surface's halide", "sort": "ligand exchange", "process": "A model of a step in thermal atomic layer etching. Materials and reagents are varied systematically, so this pair needn't be a known or workable etch.", "surface": "HfF₄(100) with one added HfF₄ unit. The reacting atom is the added Hf. As prepared it has 6 F as neighbours, of which 2 F are terminal. But the starting surface here is a rebuilt form that a search found, 0.09 eV below the prepared one in r²SCAN+rVV10, in which the Hf atom has 6 F as neighbours.", "notation": "Each energy is that of its equation's right side less the left, so it's negative where energy is released. What isn't in square brackets is a gas.", "series": [{"series": "On fluorides and fluorinated surfaces, a metal atom takes 4 I in exchange for the surface's halide", "what_changes": "the surface", "here": "HfF₄(100) with one added HfF₄ unit"}, {"series": "On surfaces of HfF₄, a metal atom takes 4 I in exchange for the surface's halide", "what_changes": "the face or the site", "here": "HfF₄(100) with one added HfF₄ unit"}, {"series": "On HfF₄(100) with one added HfF₄ unit, one Hf atom takes 4 of an anionic ligand in exchange for the surface's halide", "what_changes": "the ligand", "here": "I"}, {"series": "On HfF₄(100) with one added HfF₄ unit, one Hf atom takes one I after another", "what_changes": "their number", "here": 4}, {"series": "On fluorides and fluorinated surfaces, a metal atom takes as many I as its valence", "what_changes": "the surface", "here": "HfF₄(100) with one added HfF₄ unit"}], "method": {"slab": "The slab was cut from the crystal, at r²SCAN+rVV10's lattice, as a stoichiometric and nonpolar one whose ending the learned potential PET-MAD chose. Both its sides were relaxed in r²SCAN+rVV10 before its lowest atoms were held. One formula unit was then put on top, in the lowest place that the potential found, as a model of a rough surface. A search with that potential then led to a lower form of its top, which DFT confirmed and relaxed. For this record DFT relaxed all but the 54 held atoms of the slab's 165 (Hf₃₃F₁₃₂), in a periodic cell of 12.51 by 12.51 Å at 104° (1.52 nm²) that is 35 Å high.", "dft": "Plane-wave PAW DFT in our DFT code, with a cutoff of 570 eV (around which the plane waves fade out), the Γ point alone, Gaussian smearing of 0.02 eV and a dipole correction. Each gas is one molecule in a box, at the same cutoff. Structures were converged on r²SCAN+rVV10's own forces, to 0.03 eV/Å unless a doubt says otherwise, by our optimiser, in which a learned potential only chooses the next point. Each energy is then a single point with a search for lower electronic states, magnetic ones included. The values in HSE06-D3(BJ), rev-vdW-DF2, RPBE and ωB97M-V are such single points on r²SCAN+rVV10's structures, and not those methods' own minima or saddles. RPBE has no dispersion term, so can put a state that dispersion binds, as it does a large adsorbed molecule, far too high.", "search": "Each changed surface was searched with the potential PET-MAD-S 1.6, learned from r²SCAN without spin, with D3(BJ) added, in 432 to 480 relaxations from random starts, short hot dynamics, ligands placed anew and hops of anions. Only forms in which every ligand is whole and bonded to the reacting atom, and no other metal atom has moved by over 1.6 Å, were counted. Those counts include a deeper search, from new starts and with more moves of anions, for the surface with 3 I on its Hf atom and 3 F fewer, the surface with 4 I on its Hf atom and 4 F fewer and the surface without its Hf atom and 4 F. The vacancy was also searched without the limit on moves, which gained 0.1 eV at most. More starts were then made from these states' forms and their relatives' (with other ligands, or more or fewer, on this slab or a like one), and most were first relaxed and ranked with a second learned potential. Such a start led DFT to the given form of [the starting surface], [the surface with 3 I on its Hf atom and 3 F fewer] and [the surface with 4 I on its Hf atom and 4 F fewer]. This record's counts and times leave out that ranking, and the starts that weren't kept. Molecules' shapes and spins were searched with the learned potential OrbMol-v2. DFT relaxed the lowest one or few of each, and its own lowest is given. A lower form may exist.", "crystal": "The bulk crystal is HfF₄ in the space group C2/c, relaxed in r²SCAN+rVV10, with a 3×3×4 mesh of k-points."}, "known_errors": ["This sort missed our check against the temperatures at which chlorosilanes and TiCl₄ begin to etch fluoride powders, which tests only an order. Over 17 cases, the energy of an atom's whole removal from one flat face in r²SCAN+rVV10 put 28 of 38 like pairs (74%) in the measured order, where the mark was 75% and chance gives 50%. Those cases rest on seven slabs, and no other ligand or sort of surface was tested.", "A search with twice the effort and another seed led DFT to a form of one of the changed surfaces over 0.1 eV lower in 11 of 46 repeated cases (by up to 1.33 eV). Those repeats were made without any deeper search. On halides, slabs with 1.5 to 2.1 times the atoms changed 12 cases' energies by 0.076 eV on average (2.1% of their mean size), and by at most 0.22. VASP, on the same structures and where it found the same total moments, changed 26 cases' energies by 0.035 eV on average (1.3% of their mean size), and by at most 0.18. A finer k-mesh changed 24 cases' energies by 0.007 eV on average (0.2% of their mean size), and by at most 0.08.", "With two or more ligands on the atom, one search alone can miss a far lower form. ", "Molecules and crystals passed our check of the changes between like cases, against measured or tabulated enthalpies, which include the vibrations that these energies lack. r²SCAN+rVV10's mean errors, with their shares of the enthalpies' mean size, were 0.17 eV (5%) for 19 sublimations of halides, 0.10 eV (9%) for 13 gaseous dimers and adducts, 0.31 eV (33%) for 9 gas reactions that each exchange two to four F for Cl (half of it from InF₃ alone) and 0.33 eV (35%) for 4 reactions that form gaseous acetylacetonates. In the first two groups its values mostly lie above the enthalpies. On r²SCAN+rVV10's structures the four shares were 4, 8, 50 and 52% in HSE06-D3(BJ); 11, 10, 39 and 46% in rev-vdW-DF2; 43, 42, 41 and 53% in RPBE; 4, 5, 35 and 24% in ωB97M-V.", "Energies are electronic ones, extrapolated to no smearing, with no zero-point, thermal or entropy terms and no spin–orbit coupling. They hold for this slab and coverage, and the slab's size wasn't varied for this case.", "These are differences between minima. No barrier was calculated, nor any decomposition of the ligands, and each gas is the one written molecule, though some would condense or form larger ones."], "values": [{"quantity": "energy to take up the last ligand from its acid", "definition": "[the surface with 3 I on its Hf atom and 3 F fewer] + HI → [the surface with 4 I on its Hf atom and 4 F fewer] + HF", "eV": {"r²SCAN+rVV10": 0.7, "HSE06-D3(BJ)": 0.42, "rev-vdW-DF2": 0.67, "RPBE": 0.84, "ωB97M-V": 0.64}, "agreement": "The 4 methods with dispersion agree on the sign, and span 0.28 eV, or 40% of r²SCAN+rVV10's value. RPBE, without dispersion, has the same sign as r²SCAN+rVV10."}, {"quantity": "energy for the atom to leave with its ligands", "definition": "[the surface with 4 I on its Hf atom and 4 F fewer] → [the surface without its Hf atom and 4 F] + HfI₄", "eV": {"r²SCAN+rVV10": 1.55, "HSE06-D3(BJ)": 1.55, "rev-vdW-DF2": 0.96, "RPBE": -1.06, "ωB97M-V": 1.77}, "agreement": "The 4 methods with dispersion agree on the sign, and span 0.81 eV, or 52% of r²SCAN+rVV10's value. RPBE, without dispersion, has the opposite sign to r²SCAN+rVV10."}, {"quantity": "energy for the atom to leave as its plain halide", "definition": "[the starting surface] → [the surface without its Hf atom and 4 F] + HfF₄", "eV": {"r²SCAN+rVV10": 2.21, "HSE06-D3(BJ)": 1.61, "rev-vdW-DF2": 1.27, "RPBE": -0.78, "ωB97M-V": 2.27}, "agreement": "The 4 methods with dispersion agree on the sign, and span 1.00 eV, or 45% of r²SCAN+rVV10's value. RPBE, without dispersion, has the opposite sign to r²SCAN+rVV10."}, {"quantity": "energy of the whole removal from this site", "definition": "[the starting surface] + 4 HI → [the surface without its Hf atom and 4 F] + HfI₄ + 4 HF", "eV": {"r²SCAN+rVV10": 3.52, "HSE06-D3(BJ)": 2.43, "rev-vdW-DF2": 2.7, "RPBE": 0.7, "ωB97M-V": 3.63}, "agreement": "The 4 methods with dispersion agree on the sign, and span 1.20 eV, or 34% of r²SCAN+rVV10's value. RPBE, without dispersion, has the same sign as r²SCAN+rVV10."}, {"quantity": "energy of the whole removal from the bulk crystal", "definition": "[one Hf atom's share of the bulk crystal] + 4 HI → HfI₄ + 4 HF", "eV": {"r²SCAN+rVV10": 4.03, "HSE06-D3(BJ)": 3.21, "rev-vdW-DF2": 3.41, "RPBE": 1.96, "ωB97M-V": 4.13}, "agreement": "The 4 methods with dispersion agree on the sign, and span 0.92 eV, or 23% of r²SCAN+rVV10's value. RPBE, without dispersion, has the same sign as r²SCAN+rVV10."}, {"quantity": "energy to take up the last ligand from another reagent", "definition": "[the surface with 3 I on its Hf atom and 3 F fewer] + SiI₄ → [the surface with 4 I on its Hf atom and 4 F fewer] + SiFI₃", "eV": {"r²SCAN+rVV10": 0.13, "HSE06-D3(BJ)": 0.04, "rev-vdW-DF2": 0.16, "RPBE": 0.36, "ωB97M-V": 0.07}, "agreement": "The 4 methods with dispersion agree on the sign, and span 0.12 eV, or 92% of r²SCAN+rVV10's value. RPBE, without dispersion, has the same sign as r²SCAN+rVV10."}, {"quantity": "energy of the whole removal from this site by that reagent", "definition": "[the starting surface] + 4 SiI₄ → [the surface without its Hf atom and 4 F] + HfI₄ + 4 SiFI₃", "eV": {"r²SCAN+rVV10": 1.23, "HSE06-D3(BJ)": 0.94, "rev-vdW-DF2": 0.69, "RPBE": -1.23, "ωB97M-V": 1.33}, "agreement": "The 4 methods with dispersion agree on the sign, and span 0.64 eV, or 52% of r²SCAN+rVV10's value. RPBE, without dispersion, has the opposite sign to r²SCAN+rVV10."}], "notes": ["HSE06-D3(BJ), rev-vdW-DF2 and above all RPBE put the prepared surface below the rebuilt one, which shifts their values wherever only one side is rebuilt.", "With 3 I, 1 of the surface's own F has gone to a new site, and that state's energy includes this, on which the methods can differ much.", "In the search for the surface with 4 I on its Hf atom and 4 F fewer, the learned potential met a form 0.45 eV below the given one, in which a ligand broke up or bonded to another atom than a metal's, and which DFT didn't calculate. That potential is unreliable where electrons pass to such a metal: it put a hydride on ZrF₄ 2.2 eV lower with its H moved to an F, which in r²SCAN+rVV10 is 2.7 eV higher.", "With 4 I, a form with a ligand on a neighbouring atom may lie lower.", "With 4 I, 1 of the surface's own F has gone to a new site, and that state's energy includes this, on which the methods can differ much."], "states": {"about": "All of these are r²SCAN+rVV10's, unless a key names another method. An atom's number is its place in the cell, and a bonded neighbour is any atom within about 1.3 times the sum of the covalent radii. A slab's gap and edges are those of the whole thin slab at its k-points, surface states and underside included, so they aren't the material's own. Where a molecule has no bound empty level, its LUMO is a state of its box. The dipole is the whole cell's, and is positive where its positive end is on top. Numbers differ from state to state. Positions are those of the reacting atom, its ligands and their bonded neighbours, or of the atoms around a vacancy, with the vacuum along +z.", "each": [{"state": "the starting surface", "formula": "Hf₃₃F₁₃₂", "other_starts_relaxed_by_dft_lie_higher_by_eV": [0.09], "bonded_neighbours_Å": {"Hf161": "F165 1.88, F150 1.98, F163 2.03, F162 2.05, F144 2.06, F164 2.07"}, "bonds_that_tie_it_to_the_surface_Å": {"Hf161": [1.98, 2.03, 2.05, 2.06, 2.07]}, "bader_charges_e": {"Hf161": 2.91}, "gap_eV": {"r²SCAN+rVV10": 5.83, "HSE06-D3(BJ)": 7.43}, "band_edges_from_the_vacuum_eV": {"r²SCAN+rVV10": {"highest_filled": -10.15, "lowest_empty": -4.32}, "HSE06-D3(BJ)": {"highest_filled": -11.32, "lowest_empty": -3.89}}, "dipole_e_Å": 0.37, "positions_Å": "F144 2.66 -0.51 17.29; F150 2.11 -2.61 18.68; Hf161 2.89 -0.89 19.29; F162 3.44 1.08 19.09; F163 0.98 -0.21 19.30; F164 4.79 -1.47 18.71; F165 3.14 -1.11 21.14"}, {"state": "the surface with 3 I on its Hf atom and 3 F fewer", "formula": "Hf₃₃I₃F₁₂₉", "other_starts_relaxed_by_dft_lie_higher_by_eV": [0.08, 0.09, 0.3, 0.31], "bonded_neighbours_Å": {"Hf160": "F149 2.04, F144 2.09, F161 2.14, I165 2.68, I163 2.71, I164 2.96"}, "bonds_that_tie_it_to_the_surface_Å": {"Hf160": [2.04, 2.09, 2.14]}, "ligands'_bonds_to_metal_atoms_Å": ["I: I163–Hf160 2.71", "I: I164–Hf32 2.93, I164–Hf160 2.96", "I: I165–Hf160 2.68"], "rise_from_its_starting_place_Å": 0.67, "bader_charges_e": {"Hf160": 2.45, "I163": -0.51, "I164": -0.5, "I165": -0.47, "sum over the ligands": -1.48}, "gap_eV": {"r²SCAN+rVV10": 2.4, "HSE06-D3(BJ)": 3.23}, "dipole_e_Å": 0.22}, {"state": "the surface with 4 I on its Hf atom and 4 F fewer", "formula": "Hf₃₃I₄F₁₂₈", "other_starts_relaxed_by_dft_lie_higher_by_eV": [0.19, 0.21, 0.24], "bonded_neighbours_Å": {"Hf159": "F160 2.05, F148 2.08, I165 2.66, I162 2.70, I164 2.90, I163 3.16"}, "bonds_that_tie_it_to_the_surface_Å": {"Hf159": [2.05, 2.08]}, "ligands'_bonds_to_metal_atoms_Å": ["I: I162–Hf159 2.70", "I: I163–Hf21 2.82, I163–Hf159 3.16", "I: I164–Hf32 3.05, I164–Hf159 2.90", "I: I165–Hf159 2.66"], "rise_from_its_starting_place_Å": 1.02, "bader_charges_e": {"Hf159": 2.32, "I162": -0.52, "I163": -0.54, "I164": -0.49, "I165": -0.42, "sum over the ligands": -1.97}, "gap_eV": {"r²SCAN+rVV10": 2.72, "HSE06-D3(BJ)": 3.55}, "band_edges_from_the_vacuum_eV": {"r²SCAN+rVV10": {"highest_filled": -7.03, "lowest_empty": -4.31}, "HSE06-D3(BJ)": {"highest_filled": -7.43, "lowest_empty": -3.88}}, "dipole_e_Å": 0.4, "positions_Å": "Hf21 -1.91 -3.39 17.79; Hf32 2.18 -4.06 17.02; F148 1.81 -2.37 18.26; Hf159 1.72 -2.08 20.32; F160 0.57 -0.55 19.58; I162 1.32 -2.09 22.99; I163 -0.94 -3.78 20.40; I164 2.87 -4.71 19.92; I165 3.97 -0.66 20.36"}, {"state": "HI", "formula": "HI", "bonded_neighbours_Å": {"H1": "I2 1.61"}, "bader_charges_e": {"H1": -0.06, "I2": 0.06}}, {"state": "HF", "formula": "HF", "bonded_neighbours_Å": {"H1": "F2 0.92"}, "bader_charges_e": {"H1": 0.72, "F2": -0.72}}, {"state": "the surface without its Hf atom and 4 F", "formula": "Hf₃₂F₁₂₈", "other_starts_relaxed_by_dft_lie_higher_by_eV": [0.29], "bonded_neighbours_Å": {"F144": "Hf24 1.88", "F149": "Hf32 1.87", "F160": "Hf29 1.87", "Hf24": "F144 1.88, F145 1.91, F123 2.11, F118 2.12, F132 2.16, F117 2.19, F133 2.23", "Hf25": "F143 1.87, F133 2.01, F119 2.02, F110 2.02, F124 2.04, F116 2.11", "Hf32": "F149 1.87, F111 2.06, F138 2.06, F135 2.07, F115 2.09, F140 2.13, F137 2.18", "Hf27": "8 F at 2.06 to 2.13"}, "gap_eV": {"r²SCAN+rVV10": 6.04, "HSE06-D3(BJ)": 7.61}, "dipole_e_Å": 0.0, "positions_Å": "Hf24 2.93 2.69 17.87; Hf25 -0.49 0.46 17.83; Hf27 2.47 -0.37 15.09; Hf32 2.19 -4.04 16.97; F144 3.65 1.93 19.43; F149 2.15 -3.84 18.83; F160 5.85 -2.02 18.85"}, {"state": "HfI₄", "formula": "HfI₄", "bonded_neighbours_Å": {"Hf1": "I3 2.66, I4 2.66, I2 2.66, I5 2.66"}, "bader_charges_e": {"Hf1": 2.0, "I2": -0.5, "I3": -0.5, "I4": -0.5, "I5": -0.5}, "homo_lumo_gap_eV": {"r²SCAN+rVV10": 3.94, "HSE06-D3(BJ)": 4.58}, "positions_Å": "Hf1 8.46 7.67 7.66; I2 9.87 6.03 6.10; I3 6.13 6.53 8.25; I4 9.81 8.14 9.90; I5 8.03 9.96 6.37"}, {"state": "HfF₄", "formula": "HfF₄", "bonded_neighbours_Å": {"Hf1": "F5 1.89, F2 1.89, F4 1.89, F3 1.89"}, "bader_charges_e": {"Hf1": 2.78, "F5": -0.69}}, {"state": "SiI₄", "formula": "SiI₄", "bonded_neighbours_Å": {"Si1": "I5 2.44, I3 2.44, I2 2.44, I4 2.44"}, "bader_charges_e": {"Si1": 2.04, "I5": -0.51}}, {"state": "SiFI₃", "formula": "SiI₃F", "bonded_neighbours_Å": {"Si1": "F2 1.58, I5 2.42, I3 2.42, I4 2.42"}, "bader_charges_e": {"Si1": 2.5, "F2": -0.87, "I5": -0.54}}]}, "run_times": ["r²SCAN+rVV10 relaxation in our DFT code, with the learned potential PET-MAD choosing the steps, 16 runs (160 to 165 atoms): 95 to 448 s each on 16 vCPUs (AMD EPYC, AMD EPYC 9755, Intel Xeon).", "r²SCAN+rVV10 single point in our DFT code, with a search for lower electronic states, 16 runs (160 to 165 atoms): 201 to 725 s each on 16 vCPUs (AMD EPYC, AMD EPYC 9755, Intel Xeon, Intel Xeon 6975P-C).", "search for low forms with the learned potential PET-MAD and D3(BJ), 11 runs (160 to 165 atoms): 2,063 to 6,063 s each on 16 vCPUs (AMD EPYC, Intel Xeon).", "search for low forms with the learned potential PET-MAD and D3(BJ) (165 atoms): 3,298 s on 32 vCPUs (AMD EPYC).", "rev-vdW-DF2 single point in our DFT code, with a search for lower electronic states, 5 runs (160 to 165 atoms): 113 to 303 s each on 16 vCPUs (AMD EPYC, AMD EPYC 9755, Intel Xeon).", "RPBE single point in our DFT code, with a search for lower electronic states, 5 runs (160 to 165 atoms): 76 to 244 s each on 16 vCPUs (AMD EPYC, AMD EPYC 9755).", "HSE06-D3(BJ) single point in our DFT code, with a search for lower electronic states, 3 runs (165 atoms): 26 to 31 s each on one H100.", "ωB97M-V single point in our DFT code, with a search for lower electronic states, 3 runs (165 atoms): 83 to 86 s each on one H100.", "search for a molecule's low forms with the learned potential OrbMol-v2, 6 runs (2 to 5 atoms): 9 to 16 s each on 8 vCPUs (AMD EPYC, Intel Xeon).", "r²SCAN+rVV10 relaxation of a molecule in our DFT code, with the learned potential OrbMol-v2 choosing the steps, 6 runs (2 to 5 atoms): 12 to 40 s each on 16 vCPUs (AMD EPYC).", "r²SCAN+rVV10 single point of a molecule in our DFT code, with a search for lower electronic states, 6 runs (2 to 5 atoms): 32 to 85 s each on 8 vCPUs (AMD EPYC).", "rev-vdW-DF2 single point of a molecule in our DFT code, with a search for lower electronic states, 6 runs (2 to 5 atoms): 18 to 52 s each on 8 vCPUs (AMD EPYC).", "RPBE single point of a molecule in our DFT code, with a search for lower electronic states, 6 runs (2 to 5 atoms): 9 to 27 s each on 8 vCPUs (AMD EPYC).", "HSE06-D3(BJ) single point of a molecule in our DFT code, with a search for lower electronic states, 2 runs (2 atoms): 19 to 23 s each on 8 vCPUs (AMD EPYC).", "ωB97M-V single point of a molecule in our DFT code, with a search for lower electronic states, 2 runs (2 atoms): 66 to 90 s each on 8 vCPUs (AMD EPYC).", "HSE06-D3(BJ) single point in our DFT code, with a search for lower electronic states, 2 runs (160 atoms): 26 to 27 s each on one H200.", "ωB97M-V single point in our DFT code, with a search for lower electronic states, 2 runs (160 atoms): 71 to 72 s each on one H200.", "HSE06-D3(BJ) single point of a molecule in our DFT code, with a search for lower electronic states, 4 runs (5 atoms): 11 to 17 s each on one H200.", "ωB97M-V single point of a molecule in our DFT code, with a search for lower electronic states, 3 runs (5 atoms): 18 to 20 s each on one H200.", "ωB97M-V single point of a molecule in our DFT code, with a search for lower electronic states (5 atoms): 17 s on one H100.", "r²SCAN+rVV10 single point of the bulk crystal in our DFT code, with a search for lower electronic states (30 atoms): 32 s on 16 vCPUs (AMD EPYC).", "rev-vdW-DF2 single point of the bulk crystal in our DFT code, with a search for lower electronic states (30 atoms): 13 s on 16 vCPUs (AMD EPYC).", "RPBE single point of the bulk crystal in our DFT code, with a search for lower electronic states (30 atoms): 12 s on 16 vCPUs (AMD EPYC).", "HSE06-D3(BJ) single point of the bulk crystal in our DFT code, with a search for lower electronic states (30 atoms): 26 s on one H200.", "ωB97M-V single point of the bulk crystal in our DFT code, with a search for lower electronic states (30 atoms): 43 s on one H200."]}